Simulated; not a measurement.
{"formula": "ZnMnN", "space_group": "R3m", "property": "relaxed structure and formation energy", "method": {"name": "r²SCAN", "program": "dft", "known_error": "On magnetic metals in our tests, it missed measured formation enthalpies by 0.08 eV per atom and volumes by 2% on average. Its competing phases and elements may have used any of our builds. Put on one zero, their energies agreed within 0.13 meV per atom in nine of ten, but about one magnetic run in fifty ended in another state."}, "notes": ["A learned potential took the relaxation's first steps, and DFT finished it. No distortion of lower symmetry was looked for, except any that an order of spins or orbitals brings, so the crystal may be unstable against one.", "The hull is built from a list of measured and predicted phases of these elements, in the same method. Most of those were relaxed by a learned potential and then loosely by DFT, which in a few left the potential's cell as it was.", "In our tests the cohesive energies of 22 transition metals missed by 0.4 eV per atom on average, and a compound carries its elements' errors in proportion.", "The states at the Fermi level are averaged over about 0.1 eV.", "The formation energy is relative to hcp Zn, antiferromagnetic δ-Mn (lower in r²SCAN than its usual form) and N₂ molecules.", "Our list of phases has no other structure of this formula, so none was compared.", "r²SCAN can give a metal moments that are too large, or that the real one lacks, and can choose the wrong order."], "structure": {"cell": {"a": 2.879, "c": 14.817}, "sites": [["Zn", "3a", 0, 0, 0], ["Mn", "3a", 0, 0, 0.475], ["N", "3a", 0, 0, 0.8687]], "relaxed_in": "r²SCAN", "before_relaxation": {"source": "a calculated one from the Alexandria database", "space_group": "R3m", "cell": {"a": 2.859, "c": 14.852}, "sites": [["Zn", "3a", 0, 0, 0], ["Mn", "3a", 0, 0, 0.4728], ["N", "3a", 0, 0, 0.8662]]}}, "values": {"formation_energy_eV_per_atom": -0.26, "energy_above_hull_meV_per_atom": 132, "cohesive_energy_eV_per_atom": 3.42, "band_gap_eV": 0.0, "states_at_fermi_level_per_eV_per_atom": 0.37, "unenhanced_sommerfeld_coefficient_mJ_per_K2_per_mol_of_atoms": 0.88, "density_g_per_cm3": 6.29, "volume_Å3_per_atom": 11.82, "magnetic_order": "antiferromagnetic", "kind_of_order_is_decided_in_this_method": true, "net_moment_μB_per_formula_unit": 0.0, "dimensions_of_bonding": 3, "is_polar": true, "nearest_neighbours_Å": {"Mn–N": 1.89, "Zn–N": 1.95}, "neighbours": {"Zn": "1 N at 1.95 Å and 3 Mn at 2.68 Å", "Mn": "3 N at 1.89 Å, 3 Zn at 2.68 Å and 6 Mn at 2.88 Å", "N": "3 Mn at 1.89 Å and 1 Zn at 1.95 Å [NMn₃Zn tetrahedron, angles 99 to 118°]"}, "shortest_distances_of_other_pairs_Å": {"Zn–Zn": 2.88}, "lowest_mixture_of_other_formulas": [{"formula": "MnN", "space_group": "Fm-3m", "share_of_atoms": 0.667, "formation_energy_eV_per_atom": -0.587, "structure_is_from": "the Materials Project"}, {"formula": "Zn", "share_of_atoms": 0.333}], "energy_above_that_mixture_meV_per_atom": 132}, "notes_on_the_results": {"notes": ["Through its 3 N, Mn shares corners with 6 Mn (Mn–N–Mn 99°). That count leaves out Zn.", "In its magnetic order, a distortion strains the crystal by up to 1.3% and shifts atoms by up to 0.02 Å, which is averaged out in the structure that is given. Before that averaging, Mn has 3 N (2 at 1.88 and 1 at 1.91 Å)."]}, "run_times": {"relaxation_and_ground_state": ["The learned potential PET-OMat, first guess at the structure, which DFT may not use (3 atoms): 7 s on 4 vCPUs (AMD EPYC).", "r²SCAN single point, 13 runs: from 5 s (3 atoms, 1,372 k-points, light settings) to 17 s (6 atoms, 686 k-points, spin-polarised, light settings) on 4 vCPUs, summing to 2.1 min.", "r²SCAN single point, 12 runs (spin-polarised): from 6 s (6 atoms, 800 k-points, light settings) to 47 s (12 atoms, 1,728 k-points) on 16 vCPUs, summing to 3.6 min.", "r²SCAN relaxation, 2 runs (3 atoms, 1,323 k-points, spin-polarised): 17 s (6 steps) and 19 s (7 steps) on 4 vCPUs (AMD EPYC).", "r²SCAN relaxation, 6 runs (spin-polarised): from 10 s (6 atoms, 600 k-points, 6 steps) to 42 s (12 atoms, 320 k-points, 6 steps) on 16 vCPUs (AMD EPYC), summing to 2.1 min.", "r²SCAN single point with band energies (6 atoms, 3,456 k-points, bands at 881 k-points, spin-polarised): 36 s on 16 vCPUs (AMD EPYC).", "Together these used 1.9 vCPU-hours."]}}